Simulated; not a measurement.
{"formula": "Sc4Ru3Ag", "space_group": "P4/mmm", "property": "electric field gradients and quadrupole couplings", "method": {"name": "r²SCAN", "program": "dft", "known_error": "In our tests on 74 crystals, 83 quadrupole couplings of various elements lay typically 10% from the measured ones, and within 25% four times in five, though small ones can be far off."}, "notes": ["The gradients are for atoms at rest. Vzz is the tensor's principal value of largest size. A coupling is the size of eQVzz/h, for the isotope's tabulated quadrupole moment Q (Stone, IAEA, INDC(NDS)-0833, 2021). A site's number counts its element's sites in the structure's order."], "caution": "Some of these results are doubtful; see the notes after them.", "structure": {"cell": {"a": 4.565, "c": 6.525}, "sites": [["Sc", "4i", 0, 0.5, 0.2374], ["Ru", "1a", 0, 0, 0], ["Ru", "1b", 0, 0, 0.5], ["Ru", "1c", 0.5, 0.5, 0], ["Ag", "1d", 0.5, 0.5, 0.5]], "relaxed_in": "r²SCAN", "starting_structure": "a guess, made by putting other elements into a known structure and scaling its cell"}, "values": {"sites": {"Sc": {"Vzz_1e21_V_per_m2": -1.14, "asymmetry": 0.94, "Vzz_axis": "at right angles to c", "isotope": "45Sc", "quadrupole_coupling_size_MHz": 6.05, "highest_NQR_line_MHz": 1.17}, "Ru1": {"Vzz_1e21_V_per_m2": -0.26, "asymmetry": 0.0, "isotope": "101Ru", "quadrupole_coupling_size_MHz": 2.87, "highest_NQR_line_MHz": 0.862}, "Ru2": {"Vzz_1e21_V_per_m2": -6.87, "asymmetry": 0.0, "isotope": "101Ru", "quadrupole_coupling_size_MHz": 76.4, "highest_NQR_line_MHz": 22.9}, "Ru3": {"Vzz_1e21_V_per_m2": 8.14, "asymmetry": 0.0, "isotope": "101Ru", "quadrupole_coupling_size_MHz": 90.5, "highest_NQR_line_MHz": 27.1}, "Ag": {"Vzz_1e21_V_per_m2": 1.48, "asymmetry": 0.0}}}, "ground_state": {"method": "r²SCAN", "program": "dft", "energy_above_hull_meV_per_atom": 10, "magnetic_order": "none"}, "notes_on_the_results": {"notes": ["At Ru1, Ru2, Ru3 and Ag, a coarser mesh of k-points may change the gradient by up to a quarter, or by 0.04 × 10²¹ V/m² where it is small.", "Where the asymmetry is near 1, Vzz's sign and axis say little."]}, "run_times": {"this_property": ["r²SCAN single point with electric field gradients (8 atoms, 2,916 k-points): 21 s on 16 vCPUs (Intel Xeon).", "r²SCAN single point with electric field gradients (8 atoms, 1,372 k-points): 41 s on 4 vCPUs (Intel Xeon).", "Together these used 8.3 vCPU-minutes."]}}